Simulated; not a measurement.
{"formula": "PdPt9Sn2", "space_group": "P4/mmm", "property": "Mössbauer parameters", "of": {"nucleus": "119Sn"}, "method": {"name": "r²SCAN", "program": "dft", "known_error": "In our tests its isomer shifts missed 27 measured ones by 0.12 mm/s on average, and its splittings were typically a quarter off, and too large for tin(II)."}, "notes": ["The parameters are for atoms at rest. Velocities are for the γ ray of 23.87 keV. The splitting has the sign of eQVzz, for the excited level's tabulated quadrupole moment Q of −132 mb (Stone, IAEA, INDC(NDS)-0833, 2021).", "The isomer shift is against CaSnO₃ or SnO₂, from the density at the nucleus by a straight line that is fitted to the measured shifts of 27 sites. How well it ranks similar crystals hasn't been tested.", "Spin–orbit coupling is left out, which can move the gradients at and beside Pt and Sn. In our tests it moved some heavy elements' by next to nothing, and Bi's in Bi₂Se₃ by over half."], "structure": {"cell": {"a": 3.996, "c": 11.965}, "sites": [["Pd", "1a", 0, 0, 0], ["Pt", "1c", 0.5, 0.5, 0], ["Pt", "2e", 0, 0.5, 0.5], ["Pt", "2h", 0.5, 0.5, 0.3329], ["Pt", "4i", 0, 0.5, 0.1638], ["Sn", "2g", 0, 0, 0.3264]], "relaxed_in": "r²SCAN", "starting_structure": "a calculated one from the Alexandria database"}, "values": {"sites": {"Sn": {"isomer_shift_mm_per_s": 1.26, "quadrupole_splitting_mm_per_s": 0.08, "Vzz_1e21_V_per_m2": -0.93, "asymmetry": 0, "Vzz_axis": "along c"}}}, "ground_state": {"method": "r²SCAN", "program": "dft", "energy_above_hull_meV_per_atom": 36, "magnetic_order": "none"}, "notes_on_the_results": {"notes": ["By Löwdin's projections, Sn's valence shell holds 1.39 s and 2.62 p electrons, of which the p orbital along the axis of Vzz holds 0.89 electrons, and the two across it 0.87 each on average. These counts move charge from anions to cations, so they compare only between sites with like neighbours, and to about 0.03 electron. In our tests an imbalance of under 0.2 electron followed the gradient poorly. In a few test crystals an s electron was worth about +3.6 mm/s of shift, and a p electron −0.4."]}, "run_times": {"this_property": ["r²SCAN single point with electric field gradients (12 atoms, 968 k-points): 8 s on 16 vCPUs (AMD EPYC).", "r²SCAN single point with electric field gradients (12 atoms, 486 k-points): 19 s on 4 vCPUs (AMD EPYC).", "r²SCAN single point (12 atoms, 486 k-points): 40 s on 4 vCPUs (AMD EPYC).", "Together these used 6.1 vCPU-minutes."]}}